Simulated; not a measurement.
{"formula": "MgGa4O7", "space_group": "C2/c", "property": "point defect", "of": {"defect": "interstitial Ga"}, "method": {"name": "HSE06 supercell at one k-point, with the atoms held where r²SCAN left them after a search in PBEsol, and corrected for its size", "program": "VASP 6.6.1, with our DFT code for the band gap and the permittivities, and pydefect 0.10.1 for the correction"}, "notes": ["Charges from +3 to +1 were calculated, in a supercell of 96 atoms whose images lie 10.4 Å apart. There, at one mean-value k-point, away from Γ, VASP relaxed 14 defect structures with PBEsol, and then, with r²SCAN, the best at each charge that the defect held. A relaxation stops, often at its first step in the second functional, once it is predicted to gain under 4 meV more in the first or 8 meV in the second, and that gain is counted. One that runs out of steps may have up to 50 meV left. The size correction (after Kumagai and Oba) uses a static permittivity of 6 to 26 by axis.", "Only its likeliest places were calculated, so a lower one may have been missed. Only the nearest neighbours are listed, so longer bonds may be left out.", "The remaining notes are on the crystal's structure and ground state.", "The gap in r²SCAN is typically 20 to 30% too narrow, by our tests."], "caution": "Some of these results are doubtful; see the notes after them.", "values": {"host_band_gap_eV": 4.5, "stable_charges": null, "transition_levels": [{"charges": "+3/+1", "above_valence_band_eV": 3.35, "below_conduction_band_eV": 1.16}, {"charges": "+1/0", "above_valence_band_eV": null, "below_conduction_band_eV": null}]}, "structure": {"cell": {"a": 12.581, "b": 8.856, "c": 5.471, "beta": 104.97}, "sites": [["Mg", "4e", 0, 0.2194, 0.25], ["Ga", "8f", 0.1212, 0.4359, 0.7133], ["Ga", "8f", 0.1465, 0.0836, 0.8319], ["O", "4e", 0, 0.4541, 0.25], ["O", "8f", 0.1014, 0.2414, 0.6141], ["O", "8f", 0.1053, 0.0849, 0.1302], ["O", "8f", 0.1994, 0.4364, 0.0553]], "relaxed_in": "r²SCAN", "starting_structure": "a guess, made by putting other elements into another crystal's structure, and relaxing or resizing it with learned potentials"}, "ground_state": {"method": "r²SCAN", "program": "our DFT code", "energy_above_hull_meV_per_atom": 41, "magnetic_order": "none"}, "notes_on_the_results": {"notes": ["VASP then ran HSE06 on five of the defect's structures and on the perfect cell, with the atoms held. Those are the states that were stable in r²SCAN or might become so, and the hybrid hasn't tested any other charge. The valence-band top is the perfect cell's highest level, moved by r²SCAN's step from its k-point to the true top, and the gap of 4.5 eV is HSE06's by our DFT code.", "The study in r²SCAN has these doubts. No charge more negative than +1 was calculated. The defect may rearrange again to take more carriers, so which of those are stable isn't known. The hybrid ran only on its structures, so a level beside a charge of 0 isn't settled here either.", "As the Fermi level rises through the gap, the defect's charge seems to go from +3 to +1, then 0. (+3/+1) lies 3.35 eV above the valence-band top and 1.16 eV below the conduction-band bottom. It takes more than one electron at once (negative U), and there the charge +2 lies 0.54 eV higher. (+1/0) is shallow: no supercell had that charge, and a hydrogen-like model with a calculated band mass of 0.33 free-electron masses binds it by roughly 0.037 eV. No negative state was found to be stable in the gap.", "At a charge of +3, it has 5 O at 1.87 to 2.19 Å, and one Mg atom has moved 2.8 Å away from it. At a charge of +1, it has 2 O at 2.10 to 2.19 Å.", "No run was made at a charge of 0, so a deeper state there isn't ruled out. No run was made at a negative charge, since the search stops where PBEsol shows no level of the defect's own for more electrons, so such a state isn't ruled out. At charges of +3 and +1, four of the structures began with this Ga exchanged with a nearby Mg. Low-lying results were relaxed at neighbouring charges too. The promising ones were relaxed with r²SCAN too, and were to count only where they lay over 0.05 eV below the best other structure. In VASP's runs with r²SCAN, those led to a lower structure than the rest of the search did, by 0.47 eV at +3. At +3 the hybrid was run both on the best of those structures and on the best other one, and took the lower by its own energies. At +3 this Ga has taken the place of one Mg, and lies 0.16 Å from that site. So the defect is there really Ga on Mg's site, with an interstitial Mg 2.94 Å away. At +3 that Mg has 5 O at 1.99 to 2.35 Å. No barrier between the forms was calculated, so a higher one may persist, with other levels. Not every stable charge has that form, and a level between two forms holds only in equilibrium, since the atoms have to change places. The distortions that might trap a carrier at +3 were sought only on the Ga and the atoms nearest it, which needn't include the displaced Mg. Once this Ga has the site of one Mg, and that atom lies about 3.4 Å away or more, the two are taken as separate defects, and aren't counted here. In PBEsol such a pair lies below the structure that is counted, by about 0.2 eV at +3, with the Mg 3.6 Å away. So there, and perhaps at other charges, the defect is only metastable. Once it has parted, its energies, levels and stable charges would be those two defects', and not these.", "HSE06 often makes so wide a gap too narrow, by a few tenths of an eV or, in the widest, by over 2 eV, so levels may lie further from one edge or both than is given, and one just inside the true gap may be missed."], "on_the_method": {"known_error": "This sort of defect wasn't checked systematically, but donors' levels deeper than 0.1 eV were 0.3 eV from measured ones on average, and anion vacancies' 0.5 eV."}}, "run_times": {"this_property": ["Our DFT code, r²SCAN single point (24 atoms, 36 k-points): 10 s on 4 vCPUs (Intel Xeon).", "Our DFT code, HSE06 single point with band energies (24 atoms, 30 k-points, bands at 2 k-points): 93 s on 16 vCPUs (Intel Xeon).", "Our DFT code, r²SCAN single point with band energies (24 atoms, 64 k-points, bands at 4 k-points): 21 s on 4 vCPUs (Intel Xeon).", "Our DFT code, r²SCAN DFPT Γ-point phonons, permittivity and Born charges with their ground state (24 atoms, 36 k-points, further k-points of its own for the field's response): 65 s on 16 vCPUs (AMD EPYC).", "pydefect, finite-size charge corrections, 27 runs: 2 to 7 s each on 4 vCPUs, summing to 92 s.", "Its runs, timed or not, include those on the perfect crystal, and the semilocal search for the defect's structures."]}}